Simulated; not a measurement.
{"formula": "Ca6Sb2ON", "space_group": "Fm-3m", "property": "orbital make-up of the electronic states", "method": {"name": "r²SCAN, with Löwdin's projections of the states", "program": "our DFT code", "known_error": "In our tests on 61 crystals, our DFT code and VASP agreed within 0.05 eV on a centre and 1 point on a share nine times in ten, but another choice of orbitals often changes a share by 10 to 60% of itself, and typically moves a centre by 0.1 eV, or by 0.3 for an early metal's d and 0.7 for a metal's p."}, "notes": ["Our DFT code projects the states on free atoms' orbitals, made orthogonal by Löwdin's method, and our own script averages over energy, so counts and shares are approximate.", "A shell's centre is the mean energy of the middle 80% of its filled states, over all its element's atoms, and its marks are the means around their 10% and 90% points. Its count includes its share of the bonds, so a formally empty shell has one too.", "What a shell has below the lowest energy that is counted, as in the 2s bands of N, O and F, is left out, so its count can be short.", "Energies are from the Fermi level, and states are counted down to −12 eV, or −17 for Sb 5s. A shell may have gaps between its marks, so its centre is a mean and needn't be a level. Weight in a distant band can pull a mark far out, and the centre too.", "Densities of states are of both spins, and are converged to about 5%, except beside narrow peaks and in dips. Those at the Fermi level are averaged over about 0.1 eV, so beside a steep edge they take in its tail.", "The rest of the states lies in shells that aren't named, such as most elements' outer s, or in no orbital, as between the atoms. Most metals' empty p shells aren't projected on, so their neighbours' counts and shares take in part of that weight.", "The empty d shell of Ca is projected on for the shares, and not for the counts.", "The d shell of Ca is wide enough to take in part of the neighbours' states, so its weight at the Fermi level can be too high.", "These states are calculated without spin–orbit coupling, which would split Sb 5p."], "structure": {"cell": {"a": 9.626}, "sites": [["Ca", "24e", 0.2522, 0, 0], ["Sb", "8c", 0.25, 0.25, 0.25], ["O", "4a", 0, 0, 0], ["N", "4b", 0.5, 0.5, 0.5]], "relaxed_in": "r²SCAN", "starting_structure": "a calculated one from the Alexandria database"}, "values": {"filled_shells": {"Sb 5s": {"electrons_per_atom": 1.8, "centre_eV": -10.5, "lower_mark_eV": -10.7, "upper_mark_eV": -9.9}, "Sb 5p": {"electrons_per_atom": 4.9, "centre_eV": -3.65, "lower_mark_eV": -4.6, "upper_mark_eV": -2.9}, "O 2p": {"electrons_per_atom": 5.4, "centre_eV": -5.87, "lower_mark_eV": -6.0, "upper_mark_eV": -4.9}, "N 2p": {"electrons_per_atom": 4.9, "centre_eV": -3.54, "lower_mark_eV": -4.4, "upper_mark_eV": -3.1}}, "states_at_the_fermi_level_per_eV_per_atom": 0.22, "mean_states_per_eV_per_atom_in_ranges_from_the_fermi_level": {"−1.5 to 0 eV": 0.067, "−0.3 to 0 eV": 0.17, "0 to 0.3 eV": 0.32, "0 to 1.5 eV": 0.88}, "shares_at_the_fermi_level_percent": {"Ca 3d": 81, "Sb 5p": 3, "Sb 5s": 1, "the rest": 14}, "states_at_the_fermi_level_per_eV_per_atom_of_its_element": {"Ca 3d": 0.29, "Sb 5s": 0.009, "Sb 5p": 0.035, "O 2p": 0.003, "N 2p": 0.004}}, "ground_state": {"method": "r²SCAN", "program": "our DFT code", "energy_above_hull_meV_per_atom": 41, "magnetic_order": "none"}, "notes_on_the_results": {"notes": ["Within 1.5 eV of the Fermi level the density of states, per eV and atom and averaged over about 0.1 eV, is highest (1.44) at +0.95 eV. Unaveraged, it is under 0.002, as in a gap or a very light band, from about −2.23 to −1.03 eV."]}, "run_times": {"this_property": ["Our DFT code, r²SCAN single point with density of states, 2 runs (10 atoms, 7×7×7 k-mesh, 12×12×12 k-mesh for the density of states): 28 to 30 s each on 4 vCPUs (AMD EPYC).", "Of these, the runs added for the analysis of the shells (methods run: r²SCAN) used 2.0 vCPU-minutes.", "Of these, the runs added for the analysis of the Fermi level (methods run: r²SCAN) used 1.9 vCPU-minutes.", "A calculation may also rest on runs that weren't added for it."]}}